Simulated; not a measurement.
{"formula": "ScS", "space_group": "P6_3/mmc", "property": "band gap", "method": {"name": "HSE06, without phonons or spin–orbit coupling", "program": "dft", "known_error": "In our tests HSE06 closed several narrow gaps, of up to 0.3 eV, and an optical one of 0.75 eV. A zero can also be false where the real crystal has a lower symmetry."}, "notes": ["The calculation keeps the crystal's symmetry, so it could miss a gap that needs orbitals or charges to order, or atoms to pair."], "caution": "The crystal's structure or ground state is in some doubt; see the notes after the results.", "values": {"band_gap_eV": 0.0}, "measured": ["Measured on ScS (Fm-3m): band gap 0 eV (metallic, no gap)."], "structure": {"cell": {"a": 3.623, "c": 6.347}, "sites": [["Sc", "2a", 0, 0, 0], ["S", "2c", "1/3", "2/3", 0.25]], "relaxed_in": "r²SCAN", "starting_structure": "a calculated one from the Alexandria database"}, "ground_state": {"method": "r²SCAN", "program": "dft", "energy_above_hull_meV_per_atom": 60, "band_gap_eV": 0.0, "magnetic_order": "none"}, "notes_on_the_results": {"notes": ["The remaining notes are on the crystal's structure and ground state.", "The crystal lies 60 meV per atom above another structure of this formula, one built by analogy with a form of ScTe, in space group P6_3/mmc too but with its atoms arranged differently.", "Another structure of this formula, one from the Materials Project in space group Fm-3m, lies 45 meV per atom below the crystal."]}, "run_times": {"this_property": ["HSE06 single point with band energies (4 atoms, 320 k-points, bands at 8 k-points): 14 s on 16 vCPUs (AMD EPYC)."]}}